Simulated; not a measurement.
{"formula": "CrNi6Rh", "space_group": "Fmmm", "property": "magnetic moments under pressure", "method": {"name": "r²SCAN, from cells of slightly less and more volume with the shape and atoms relaxed, at 0 K", "program": "dft", "known_error": "In our tests of r²SCAN on three strongly magnetic metals, the net moment's fall with pressure was within 12% of the measured one in two of them, but three times too small in YFe₂, and in 29 crystals whose d ln m/d ln V was 1 or more, another meta-GGA found no magnetic order in half, and typically differed by a factor of two in the rest."}, "notes": ["The remaining notes are on the crystal's structure and ground state.", "r²SCAN puts the magnetic metals Cr, Fe and Co too low in energy beside many of their compounds, so one that has been made can seem unstable, most of all where that element is among its competing phases.", "r²SCAN can give a metal moments that are too large, or that the real one lacks, and can choose the wrong order."], "structure": {"cell": {"a": 5.018, "b": 7.14, "c": 10.112}, "sites": [["Cr", "4a", 0, 0, 0], ["Ni", "8i", 0, 0, 0.251], ["Ni", "16j", 0.25, 0.25, 0.1299], ["Rh", "4b", 0, 0, 0.5]], "relaxed_in": "r²SCAN", "starting_structure": "a calculated one from the Alexandria database"}, "values": {"log_moment_slope_with_log_volume": 1.63, "hydrostatic_bulk_modulus_GPa": 198}, "ground_state": {"method": "r²SCAN", "program": "dft", "energy_above_hull_meV_per_atom": 65, "magnetic_order": "ferrimagnetic"}, "notes_on_the_results": {"notes": ["With 2% less and more volume (steps of 0.02 in ln V), and the shape and atoms relaxed, in the same magnetic order, the pressure changes by +4.13 and −3.77 GPa, which is a bulk modulus of 198 GPa. Each 1% of volume changes a by 0.35%, b by 0.29% and c by 0.36%.", "The integral of the spin density's size, which is 1.04 μB per atom, changes by −3.48% when squeezed and by +3.03% when stretched, so d ln m/d ln V is 1.63. The net moment changes by −0.149 and +0.118 μB per formula unit."]}, "run_times": {"this_property": ["r²SCAN relaxation in a fixed cell, 8 runs (16 atoms, 480 k-points, spin-polarised): from 29 s (2 steps) to 2.1 min (3 steps) on 16 vCPUs, summing to 9.7 min."]}}